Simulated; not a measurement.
{"formula": "CaCr2(P2O7)2", "space_group": "P1", "property": "band gap and magnetic moments under pressure", "method": {"name": "r²SCAN+U (U = 1 eV on Cr), from cells of slightly less and more volume with the shape and atoms relaxed, at 0 K", "program": "dft", "known_error": "In our tests of r²SCAN on nine mostly stiff crystals without moments, the gap's dE/d ln V was on average 1.0 eV from the measured one and its dE/dP 7 meV per GPa, though a soft crystal's error per GPa can be many times that, and those tests say nothing of a magnet's slopes."}, "notes": ["The remaining notes are on the crystal's structure and ground state.", "In our tests on oxides, the gap in r²SCAN with a U missed measured ones by 0.5 eV on average, and was about as often too wide as too narrow.", "r²SCAN+U can choose the wrong magnetic order, or give one to a crystal that really has none."], "values": {"gap_slope_with_pressure_meV_per_GPa": 41.7, "gap_slope_with_log_volume_eV": -3.58, "least_direct_gap_slope_with_log_volume_eV": -3.56, "log_moment_slope_with_log_volume": 0.06, "hydrostatic_bulk_modulus_GPa": 85.8}, "structure": {"cell": {"a": 6.276, "b": 6.311, "c": 6.923, "alpha": 65.06, "beta": 86.52, "gamma": 82.13}, "sites": [["Ca", "1a", -0.0132, -0.0024, 0.007], ["Cr", "1a", 0.5365, 0.5625, 0.1254], ["Cr", "1a", 0.8247, 0.7178, 0.7015], ["P", "1a", 0.0526, 0.4327, 0.1634], ["P", "1a", 0.3067, 0.8494, 0.6784], ["P", "1a", 0.5683, 0.9853, 0.2702], ["P", "1a", 0.7821, 0.2998, 0.5644], ["O", "1a", 0.1252, 0.2426, 0.0958], ["O", "1a", 0.1362, 0.7017, 0.675], ["O", "1a", 0.2184, 0.5948, 0.1492], ["O", "1a", 0.2342, 0.033, 0.7561], ["O", "1a", 0.3848, 0.9749, 0.4373], ["O", "1a", 0.513, 0.6886, 0.7988], ["O", "1a", 0.5148, 0.8768, 0.1243], ["O", "1a", 0.5833, 0.4259, 0.4327], ["O", "1a", 0.5988, 0.241, 0.1379], ["O", "1a", 0.7781, 0.8514, 0.3924], ["O", "1a", 0.7819, 0.0361, 0.6988], ["O", "1a", 0.8392, 0.3957, 0.7204], ["O", "1a", 0.8515, 0.6028, 0.0351], ["O", "1a", 0.9791, 0.325, 0.4032]], "relaxed_in": "r²SCAN+U (U = 1 eV on Cr)", "starting_structure": "a calculated one from the Alexandria database"}, "ground_state": {"method": "r²SCAN+U", "program": "dft", "energy_above_hull_meV_per_atom": 19, "band_gap_eV": 2.88, "magnetic_order": "antiferromagnetic"}, "notes_on_the_results": {"notes": ["With 2% less and more volume (steps of 0.02 in ln V), and the shape and atoms relaxed, in the same magnetic order, the pressure changes by +1.81 and −1.63 GPa, which is a bulk modulus of 85.8 GPa. Each 1% of volume changes a by 0.29%, b by 0.28% and c by 0.45%, and the angles too.", "The r²SCAN+U gap changes by +70 meV when squeezed and by −73 meV when stretched, so dE/d ln V is −3.58 eV and dE/dP is 41.7 meV per GPa.", "The least direct gap changes by +69 meV when squeezed and by −73 meV when stretched, so its dE/d ln V is −3.56 eV and its dE/dP is 41.4 meV per GPa.", "The integral of the spin density's size, which is 0.30 μB per atom, changes by −0.11% when squeezed and by +0.12% when stretched, so d ln m/d ln V is 0.06."]}, "run_times": {"this_property": ["r²SCAN+U relaxation in a fixed cell, 11 runs (42 atoms, 90 k-points, spin-polarised): from 2.8 min (5 steps) to 5.2 min (7 steps) on 16 vCPUs (AMD EPYC), summing to 42 min.", "r²SCAN+U single point with band energies, 3 runs (42 atoms, 90 k-points, spin-polarised): from 2.1 min (bands at 62 k-points) to 2.3 min (bands at 58 k-points) on 16 vCPUs (AMD EPYC), summing to 6.5 min.", "Together these used 13 vCPU-hours."]}}